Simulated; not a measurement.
{"reaction": "HfCl(OH)3 → Hf(OH)3 + Cl", "what": "Loss of Cl from chlorotrihydroxohafnium as a radical, in the gas", "ligands": {"OH": "hydroxo"}, "about": "Each species is calculated as one uncharged molecule in vacuum, in its lowest form found, whatever its form in a real solid, liquid or vapour. Molecules are chosen to fill series, and some have never been made.", "series": ["Loss of Cl from MCl(OH)3 as a radical, in the gas", "Loss of X from Hf(OH)3X as a radical, in the gas", "Loss of Cl from HfClZ3 as a radical, in the gas", "Loss of Cl from HfClₙ(OH)₄₋ₙ as a radical, in the gas"], "method": {"program": "The DFT code, in Gaussian basis sets, with all electrons and scalar relativity (X2C).", "structures": "Shapes, conformers and spins were searched with the learned potential OrbMol-v2. The lowest few of each spin were then relaxed in PBE0-D3(BJ), which also gave the harmonic vibrations. That used x2c-TZVPPall on C and H, and the energies' basis on other atoms.", "energies": "Single points on those structures, each with a search for lower electronic states, in x2c-TZVPPall (quadruple zeta from K on) with added diffuse functions, and with no counterpoise correction. Open shells are unrestricted, and so is a singlet where that lowers it. Each species has the spin that is lowest in ωB97M-V, which is the main method. ωB97M(2) is a double hybrid. Its second-order term can fail badly for a partly filled d shell, above all in the first row.", "CCSD(T)": "On restricted Hartree–Fock orbitals, in x2c-TZVPPall, plus MP2's change on going to x2c-QZVPPall with added diffuse functions. Hf to Hg instead have cc-pwCVTZ-PP and cc-pwCVQZ-PP, with core potentials. The valence is correlated, with any shells just under it, and the rest is frozen. It isn't extrapolated to a complete basis.", "thermal_terms": "An ideal gas at 1 bar, of rigid rotors with PBE0-D3(BJ)'s unscaled harmonic vibrations. The entropy of modes under about 100 cm⁻¹ is damped by Grimme's formula. Only one conformer counts, so entropies and free energies of floppy molecules are rough. All the methods share these terms, and the spin–orbit shift.", "charges_and_bond_orders": "Intrinsic charges and spin populations come from the DFT code's own form of intrinsic atomic orbitals, and bond orders are Wiberg–Mayer indices in similar orbitals.", "spin_orbit_coupling": "Its shift is that of self-consistent two-component PBE0, in a triple-zeta basis with spin–orbit core potentials on heavy atoms. A light degenerate radical has its first-order lowering instead, and a free F, Cl or Br atom has its hydride's shift plus that lowering (an atom's from the DFT code's built-in PBE atom)."}, "check_against_measurements": "This reaction counts as unchecked, as the check had too few cases like it. On 30 measured transition metals' bond enthalpies (nearly all to F, Cl or methyl, and none of them to Zr or Hf), ωB97M-V is off by a mean of 18 kJ/mol (4.8%), and passes the marks that were set beforehand.", "check_of_the_search": "Of 139 random reactions that were searched again, with 2.5 times the effort and other random starts, 0 of 263 species and 2 of 32 saddles came out over 4 kJ/mol lower. The largest fall in a barrier was 41 kJ/mol (13%). The reaction enthalpies moved by a mean of 0.1 kJ/mol (0.04%). That leaves out 1 whose repeat hadn't ended.", "products_less_reactants": {"enthalpy_at_298_K_kJ_per_mol": {"ωB97M-V": 519.0, "PBE0-D3(BJ)": 508.8, "r²SCAN-D4": 514.0, "ωB97M(2)": 512.6, "CCSD(T)": 512.6}, "agreement": "The 5 values agree on its sign. They span 10 kJ/mol, or 2% of ωB97M-V's.", "its_parts_kJ_per_mol": {"ωB97M-V electronic energy": 524.2, "spin–orbit shift": -3.6, "PBE0-D3(BJ) zero-point energy": -3.3, "heating to 298 K": 1.7}, "PBE0-D3(BJ)_entropy_at_298_K_J_per_mol_K": 126, "ωB97M-V_Gibbs_energy_at_1_bar_kJ_per_mol": {"298 K": 481, "500 K": 456, "700 K": 432}, "D3(BJ)_dispersion's_part_of_PBE0's_value_kJ_per_mol": 5.3}, "the_broken_bond_in_PBE0-D3(BJ)": {"ligand": "Cl", "distances_Å": {"Hf–Cl": 2.361}, "bond_order": 0.91, "relaxed_force_constant_N_per_m": 220, "ligand's_intrinsic_charge_e": -0.43, "ligand's_Bader_charge_e": -0.69, "electronic_energy_to_part_the_unrelaxed_fragments_kJ_per_mol": 535, "their_relaxation_afterwards_kJ_per_mol": {"the rest": -21, "the ligand": 0}}, "ceilings_on_the_rate": {"method": "A rough ceiling, as no path was searched: the equilibrium constant, times the rate at which the two products would rejoin if every collision of hard spheres 5 Å across did so, and at most kT/h. A barrier to rejoining, a change of spin or the need to line up makes the real rate lower, perhaps by powers of ten. It's the forward rate alone, in the high-pressure limit, so a small molecule at a reactor's pressure can be far slower, and a surface far faster. The rates aren't checked against measurements, and an error of 10 kJ/mol changes one 8-fold at 300 °C. The methods share their entropies, whose error can be tenfold too, and isn't in the spread.", "200 °C": {"log10_of_the_rate_per_s": {"ωB97M-V": -40.9, "PBE0-D3(BJ)": -39.8, "r²SCAN-D4": -40.4, "ωB97M(2)": -40.2, "CCSD(T)": -40.2}, "spread_across_methods_in_powers_of_ten": 1.1, "in_ωB97M-V": {"set_by": "the products' parting", "ΔH_kJ_per_mol": 519, "log10_of_the_prefactor_of_exp(−ΔH/RT)_per_s": 16.3}}, "300 °C": {"log10_of_the_rate_per_s": {"ωB97M-V": -31.0, "PBE0-D3(BJ)": -30.0, "r²SCAN-D4": -30.5, "ωB97M(2)": -30.4, "CCSD(T)": -30.4}, "spread_across_methods_in_powers_of_ten": 0.9, "in_ωB97M-V": {"set_by": "the products' parting", "ΔH_kJ_per_mol": 519, "log10_of_the_prefactor_of_exp(−ΔH/RT)_per_s": 16.3}}, "400 °C": {"log10_of_the_rate_per_s": {"ωB97M-V": -24.0, "PBE0-D3(BJ)": -23.2, "r²SCAN-D4": -23.6, "ωB97M(2)": -23.5, "CCSD(T)": -23.5}, "spread_across_methods_in_powers_of_ten": 0.8, "in_ωB97M-V": {"set_by": "the products' parting", "ΔH_kJ_per_mol": 518, "log10_of_the_prefactor_of_exp(−ΔH/RT)_per_s": 16.2}}}, "species": [{"species": "HfCl(OH)3", "name": "chlorotrihydroxohafnium", "formula": "H3ClHfO3", "spin": "singlet", "starts_relaxed": {"by the learned potential": 32, "by DFT, until clearly higher": 3}, "in_PBE0-D3(BJ)": {"bonds_to_the_centre": [{"ligand": "Cl", "count": 1, "distances_Å": {"Hf–Cl": 2.361}, "bond_order": 0.91, "relaxed_force_constant_N_per_m": 220, "ligand's_intrinsic_charge_e": -0.43}, {"ligand": "OH", "count": 3, "distances_Å": {"Hf–O": 1.908}, "bond_order": 1.04, "relaxed_force_constant_N_per_m": 339, "ligand's_intrinsic_charge_e": -0.38}], "angles_degrees": {"Cl–Hf–O": [109], "O–Hf–O": [110]}, "centre's_charge_e": {"intrinsic": 1.57, "Bader": 2.66}, "dipole_moment_D": 3.56, "highest_filled_level_eV": -8.7, "orbital_gap_eV": 8.06, "zero_point_energy_kJ_per_mol": 100.2, "entropy_at_298_K_J_per_mol_K": 401, "strongest_harmonic_infrared_bands_[cm⁻¹,km/mol]": [[163, 124], [221, 176], [275, 574], [692, 298], [4018, 676]], "atoms_Å": "Hf 0.000 0.000 0.000; Cl 2.241 0.305 -0.678; O -0.029 -0.903 1.681; H -0.189 -0.933 2.618; O -0.842 1.704 0.170; H -1.466 2.366 -0.107; O -0.917 -1.044 -1.308; H -1.337 -1.844 -1.606"}}, {"species": "Hf(OH)3", "name": "trihydroxohafnium", "formula": "H3HfO3", "spin": "doublet", "⟨S²⟩_in_ωB97M-V": 0.751, "starts_relaxed": {"by the learned potential": 32, "by DFT, until clearly higher": 5}, "in_PBE0-D3(BJ)": {"bonds_to_the_centre": [{"ligand": "OH", "count": 3, "distances_Å": {"Hf–O": 1.916}, "bond_order": 1.03, "relaxed_force_constant_N_per_m": 347, "ligand's_intrinsic_charge_e": -0.4}], "angles_degrees": {"O–Hf–O": [120]}, "centre's_charge_e": {"intrinsic": 1.21, "Bader": 2.12}, "centre's_intrinsic_spin_population": 1.03, "dipole_moment_D": 0.01, "highest_filled_level_eV": -4.64, "orbital_gap_eV": 3.21, "zero_point_energy_kJ_per_mol": 96.9, "entropy_at_298_K_J_per_mol_K": 362, "strongest_harmonic_infrared_bands_[cm⁻¹,km/mol]": [[151, 26], [271, 439], [328, 228], [680, 319], [4022, 566]], "atoms_Å": "Hf 0.000 0.000 0.000; O -0.170 -1.172 1.506; H -0.482 -1.474 2.352; O 1.139 -0.480 -1.464; H 1.747 -1.013 -1.964; O -0.974 1.650 -0.043; H -1.268 2.484 -0.390"}}, {"species": "Cl", "name": "chlorine atom", "formula": "Cl", "smiles": "[Cl]", "spin": "doublet", "⟨S²⟩_in_ωB97M-V": 0.752}], "run_times": ["search over shapes, conformers and spins, with the learned potential OrbMol-v2, 2 runs (7 to 8 atoms): 32 to 34 s each on 4 vCPUs (AMD EPYC, Intel Xeon).", "PBE0-D3(BJ) relaxations and vibrations, in the DFT code, 3 runs (1 to 8 atoms): 5 to 889 s each on 4 vCPUs (AMD EPYC, Intel Xeon).", "single points in four functionals, with PBE0's charges and bond orders, in the DFT code, 3 runs (1 to 8 atoms): 7 to 158 s each on 4 vCPUs (AMD EPYC, Intel Xeon).", "PBE0 single points without and with spin–orbit coupling, in the DFT code, 3 runs (2 to 8 atoms): 3 to 45 s each on 4 vCPUs (AMD EPYC).", "CCSD(T) in a triple-zeta basis, and MP2 in a quadruple-zeta one, in the DFT code (8 atoms): 47 s on 16 vCPUs (AMD EPYC).", "CCSD(T) in a triple-zeta basis, and MP2 in a quadruple-zeta one, in the DFT code (7 atoms): 176 s on 8 vCPUs (AMD EPYC).", "CCSD(T) in a triple-zeta basis, and MP2 in a quadruple-zeta one, in the DFT code (1 atoms): 4 s on 4 vCPUs (AMD EPYC).", "PBE0-D3(BJ) single points of the two unrelaxed fragments, in the DFT code (7 atoms): 9 s on 4 vCPUs (AMD EPYC)."]}